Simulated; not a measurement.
{"formula": "Ti6GeSi2", "space_group": "P-62m", "property": "relaxed structure and formation energy", "method": {"name": "r²SCAN", "program": "dft", "known_error": "On alloys and other crystals with few anions or none in our tests, it missed measured formation enthalpies by 0.05 eV per atom and volumes by 1.5% on average. Its competing phases and elements may have used any of our builds. Put on one zero, their energies agreed within 0.13 meV per atom in nine of ten, but about one magnetic run in fifty ended in another state."}, "notes": ["A learned potential took the relaxation's first steps, and DFT finished it. No distortion of lower symmetry was looked for, except any that an order of spins or orbitals brings, so the crystal may be unstable against one.", "The hull is built from a list of measured and predicted phases of these elements, in the same method. Most of those were relaxed by a learned potential and then loosely by DFT, which in a few left the potential's cell as it was.", "In our tests the cohesive energies of 22 transition metals missed by 0.4 eV per atom on average, and a compound carries its elements' errors in proportion.", "The states at the Fermi level are averaged over about 0.1 eV.", "A label such as Ti1 counts that element's sites, in the structure's order.", "The formation energy is relative to ω-Ti (lower in r²SCAN than its usual form), diamond Ge and diamond Si.", "Our list of phases has no other structure of this formula, so none was compared."], "values": {"formation_energy_eV_per_atom": -0.684, "energy_above_hull_meV_per_atom": 25, "cohesive_energy_eV_per_atom": 5.28, "band_gap_eV": 0.0, "states_at_fermi_level_per_eV_per_atom": 0.57, "unenhanced_sommerfeld_coefficient_mJ_per_K2_per_mol_of_atoms": 1.34, "density_g_per_cm3": 4.84, "volume_Å3_per_atom": 15.86, "magnetic_order": "none", "dimensions_of_bonding": 3, "is_polar": false, "nearest_neighbours_Å": {"Ti–Ge": 2.51, "Ti–Si": 2.57}, "neighbours": {"Ti1": "4 Si at 2.72 Å, 1 Ge at 2.80 Å and 8 Ti (2 at 2.86, 4 at 3.01 and 2 at 3.46 Å)", "Ti2": "2 Ge at 2.51 Å, 2 Si at 2.57 Å and 10 Ti at 2.86 to 3.46 Å", "Ge": "9 Ti (6 at 2.51 and 3 at 2.80 Å) [tricapped trigonal prism]", "Si": "9 Ti (3 at 2.57 and 6 at 2.72 Å)"}, "shortest_distances_of_other_pairs_Å": {"Ge–Ge": 3.46, "Si–Si": 3.46}, "lowest_mixture_of_other_formulas": [{"formula": "Ti2Si", "space_group": "I4/mcm", "share_of_atoms": 0.5, "formation_energy_eV_per_atom": -0.714, "structure_is_by_analogy": true}, {"formula": "Ti6Ge2Si", "space_group": "P-62m", "share_of_atoms": 0.5, "formation_energy_eV_per_atom": -0.703, "structure_is_from": "OQMD"}], "energy_above_that_mixture_meV_per_atom": 25}, "structure": {"cell": {"a": 6.899, "c": 3.462}, "sites": [["Ti", "3f", 0.406, 0, 0], ["Ti", "3g", 0.7363, 0, 0.5], ["Ge", "1a", 0, 0, 0], ["Si", "2d", "1/3", "2/3", 0.5]], "relaxed_in": "r²SCAN", "before_relaxation": {"source": "a calculated one from the Open Quantum Materials Database", "space_group": "P-62m", "cell": {"a": 6.917, "c": 3.455}, "sites": [["Ti", "3f", 0.4056, 0, 0], ["Ti", "3g", 0.7344, 0, 0.5], ["Ge", "1a", 0, 0, 0], ["Si", "2d", "1/3", "2/3", 0.5]]}}, "notes_on_the_results": {"notes": ["The relaxed crystal is itself among the listed phases, one from OQMD.", "No lower state came from starting with parallel or opposed spins."]}, "run_times": {"relaxation_and_ground_state": ["The learned potential PET-MAD, first guess at the structure, which DFT may not use (9 atoms): 11 s on 4 vCPUs (AMD EPYC).", "r²SCAN single point, 10 runs (9 atoms): from 7 s (360 k-points, light settings) to 27 s (250 k-points, spin-polarised, light settings) on 4 vCPUs, summing to 2.4 min.", "r²SCAN single point, 2 runs (18 atoms, spin-polarised, light settings): 10 s (5×5×5 k-mesh) and 18 s (180 k-points) on 16 vCPUs (AMD EPYC).", "r²SCAN relaxation (9 atoms, 396 k-points, 6 steps): 25 s on 4 vCPUs (AMD EPYC).", "r²SCAN single point with band energies (9 atoms, 396 k-points, bands at 158 k-points): 10 s on 16 vCPUs (AMD EPYC).", "Together these used 22 vCPU-minutes."]}}